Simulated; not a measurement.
{"formula": "MgMoO4", "space_group": "P2/c", "property": "surface energy and band edges", "of": {"face": "(0 0 1)", "termination": "O, with O at 0.77 Å beneath it as cut"}, "method": {"name": "r²SCAN on a slab, with HSE06 for the band edges that are marked so", "program": "dft", "known_error": "In our tests on ten faces, ionisation energies were on average 0.4 eV off in HSE06 and 0.8 in r²SCAN, and up to 1.1 and 1.7 too low (MgO), and seven faces' affinities 0.3 and 0.4 eV off on average, and up to 0.9 and 1.2; the surface energy is untested."}, "notes": ["The band edges are the crystal's own, and leave out the face's states in the gap.", "The cut isn't flat, but goes round some atoms.", "The cut breaks 15.0 Mg–O (2.04 to 2.07 Å) and 7.5 Mo–O (2.18 Å) bonds per nm², for the two new faces together.", "The slab is bare and stoichiometric. A learned potential (PET-OMat) chose its cut and starting positions, from which r²SCAN relaxed it, with its middle held. A reconstruction may have been missed.", "The remaining notes are on the crystal's structure and ground state.", "The gap in r²SCAN is typically 20 to 30% too narrow, by our tests."], "caution": "The crystal's structure or ground state is in some doubt; see the notes after the results.", "values": {"surface_energy_J_per_m2": 0.97, "ionisation_energy_eV": 8.28, "electron_affinity_eV": 5.37, "ionisation_energy_hse06_eV": 9.08, "electron_affinity_hse06_eV": 5.13, "gap_at_face_eV": 2.78, "filled_surface_states_above_valence_top_eV": 0.12, "tensile_surface_stress_averaged_over_directions_N_per_m": -0.6, "outer_atoms_move_out_from_slab_middle_A": {"O": -0.22}}, "structure": {"cell": {"a": 4.69, "b": 5.701, "c": 4.884, "beta": 89.97}, "sites": [["Mg", "2e", 0, 0.1768, 0.25], ["Mo", "2f", 0.5, 0.6895, 0.25], ["O", "4g", 0.2438, 0.1217, 0.5975], ["O", "4g", 0.2836, 0.3932, 0.0592]], "relaxed_in": "r²SCAN", "starting_structure": "a calculated one from the Materials Cloud three-dimensional crystals database, as copied in the data set Massive Atomic Diversity", "slab": {"atoms": 60, "thickness_A": 24.4, "surface_cell": {"a": 4.69, "b": 5.7, "gamma": 90.0}}}, "ground_state": {"method": "r²SCAN", "program": "dft", "energy_above_hull_meV_per_atom": 6, "magnetic_order": "none"}, "notes_on_the_results": {"notes": ["Another cut of this face gives 1.04 J/m².", "The remaining notes are on the crystal's structure and ground state.", "The crystal lies 6 meV per atom above another structure of this formula, a measured one (COD 2300504) in space group C2/m."]}, "run_times": {"this_property": ["The learned potential PET-OMat, first guess at the structure, which DFT may not use (12 atoms): 6 s on 4 vCPUs (AMD EPYC).", "The learned potential PET-OMat, screening and relaxations of candidate slabs, 3 runs (at most 128 atoms): from 77 s (1 face) to 6.8 min (14 faces) on 16 vCPUs (AMD EPYC), summing to 9.9 min.", "r²SCAN relaxation in a fixed cell, 8 runs (cell with vacuum): from 22 s (24 atoms, 16 k-points, 4 steps) to 17 min (120 atoms, 8 k-points, 9 steps) on 16 vCPUs (AMD EPYC), summing to 35 min.", "r²SCAN single point, 7 runs: from 4 s (12 atoms, 100 k-points) to 29 s (24 atoms, 25 k-points, cell with vacuum) on 4 vCPUs, summing to 98 s.", "r²SCAN single point, 8 runs (cell with vacuum): from 16 s (36 atoms, 25 k-points) to 2.0 min (120 atoms, 10 k-points) on 16 vCPUs, summing to 5.5 min.", "r²SCAN single point with band energies, 4 runs (cell with vacuum): from 35 s (36 atoms, 25 k-points, bands at 38 k-points) to 7.2 min (120 atoms, 10 k-points, bands at 22 k-points) on 16 vCPUs (AMD EPYC), summing to 11 min.", "r²SCAN single point with band energies, 2 runs (12 atoms, bands at 1 k-point): 6 s (54 k-points) and 7 s (72 k-points) on 4 vCPUs.", "HSE06 single point with band energies (12 atoms, 72 k-points, bands at 5 k-points): 50 s on 16 vCPUs (AMD EPYC).", "HSE06 single point, 4 runs (cell with vacuum): from 53 s (24 atoms, 9 k-points) to 26 min (72 atoms, 3 k-points) on 16 vCPUs (AMD EPYC), summing to 38 min.", "Together these used 27 vCPU-hours.", "These runs were for 4 cuts of its faces together."]}}